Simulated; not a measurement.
{"material": "amorphous Si₄₄Se₅₆", "nominal_atomic_percent": {"Se": 56.0, "Si": 44.0}, "how_its_cells_were_made": "A learned potential (a NEP) cooled 6 melts of about 100 atoms (starting temperature 1200 K) at 0.7 K/ps, under 0.3 GPa, and another, PET-MAD, annealed them. VASP, in r²SCAN+rVV10 without spin, then relaxed each glass's atoms and volume at 0 K. The melts were cooled under a load, which was chosen to bring six trial glasses near their measured densities. So fast a quench leaves more disorder than a real glass has, and the composition may really crystallise or unmix.", "cells": 6, "density": {"method": "The volume that VASP's r²SCAN+rVV10 gave after the learned potential's quench.", "known_error": "It was about 4% under the measured density in 32 chalcogenide glasses and films.", "g_per_cm3": 3.19}, "thermal_conductivity": {"method": "Calculated by the harmonic theory of Allen and Feldman, in r²SCAN+rVV10 without spin, by our plane-wave PAW DFT code. That relaxed each cell's atoms again at its volume, to 0.003 eV/Å, and found its force constants by perturbation theory, at 300 eV and Γ. They were interpolated to 4×4×4 wavevectors, with the long-ranged forces of the Born charges. A mode's diffusivity sums its couplings to the others by the heat flux, and we gave that sum's delta function a Gaussian's standard deviation of 0.57 to 0.58 meV, which is four spacings of the lower half of the modes. The modes have Bose–Einstein statistics, and the structure is frozen at every temperature. Anharmonicity, the long free paths of sound waves, any electrons' heat and a film's interfaces are left out.", "known_error": "It usually reads low, and it failed its check on changes. For about 35 chalcogenide glasses and films at room temperature, it gave a median of about 0.75 of the measured value, and 0.6 to 1.15 for eight in ten. Most bulk selenides read about 0.7, as did Ge₂Sb₂Te₅, the best-measured film, while one laboratory's films and two Te-rich glasses mostly read high. It followed the changes among bulk Ge–Ga–Se glasses, but among like tellurides it did worse than assuming none. Other temperatures are unchecked, and many such glasses soften or crystallise below 600 K.", "numerical_tests": "In tests on about ten chalcogenide cells, another k-point moved the value at 300 K by up to 4%, and the recommended 500 eV by about 1% at most. Leaving out the Born charges' forces lowered it by 2 to 6%. VASP's force constants, with our own sum, gave 7% more in one cell. Twice the atoms moved GeSe₂'s by −1 ± 3%.", "at_300_k_w_per_m_k": 0.184, "its_standard_error_over_the_cells": 0.007, "by_cell_at_300_k_w_per_m_k": {"1": 0.2, "2": 0.151, "3": 0.189, "4": 0.194, "5": 0.186, "6": 0.183}, "thermal_diffusivity_at_300_k_mm2_per_s": 0.149, "by_temperature_w_per_m_k": {"100 K": 0.145, "150 K": 0.163, "200 K": 0.173, "250 K": 0.18, "300 K": 0.184, "400 K": 0.189, "500 K": 0.191, "600 K": 0.193}}, "minimum_thermal_conductivity": {"method": "Cahill and Pohl's formula, for comparison, with the speeds of sound from Voigt's averages of VASP's r²SCAN+rVV10 elastic constants. For those a learned potential proposed how the ions follow a strain.", "known_error": "It reads high. For about 35 chalcogenides, the value at 300 K was a median 1.3 times the measured one, and 1.1 to 2.1 for eight in ten. Such cells' Young's moduli average about 14% under the measured ones, so the speeds are probably a little low.", "longitudinal_and_transverse_speeds_km_per_s": [2.97, 1.7], "at_300_k_w_per_m_k": 0.36, "at_high_temperature_w_per_m_k": 0.37}, "thermodynamics": {"method": "Our harmonic sums over the same r²SCAN+rVV10 modes of our DFT code, at constant volume.", "known_error": "They weren't checked against measurements. They leave out anharmonicity, expansion, the glass transition and the configurational entropy.", "heat_capacity_j_per_g_k": {"100 K": 0.23, "150 K": 0.295, "200 K": 0.339, "250 K": 0.367, "300 K": 0.386, "400 K": 0.408, "500 K": 0.419, "600 K": 0.425}, "vibrational_entropy_at_300_k_j_per_k_and_mole_of_atoms": 31.9, "zero_point_energy_mev_per_atom": 42.8}, "vibrations": {"method": "Our sums over the same harmonic r²SCAN+rVV10 modes and Allen–Feldman diffusivities of our DFT code, with the cells pooled. A participation ratio is 1 where all atoms share a mode's energy equally.", "known_error": "They weren't checked against measurements. In four cells of various glasses, VASP's wavenumbers agreed within about 5 cm⁻¹ (root mean square). So small a cell describes the lowest band poorly, and overstates a localised mode's participation ratio.", "columns": ["per cent of the modes", "their mean diffusivity in mm²/s", "per cent of the conductivity at 300 K", "their mean participation ratio at Γ", "per cent of the infrared intensity at Γ, by the Born charges of every cell"], "by_wavenumber_per_cm": {"0 to 50": [9.4, 0.401, 28.8, 0.31, 0.3], "50 to 100": [18.5, 0.223, 31.2, 0.33, 0.8], "100 to 150": [16.9, 0.15, 18.9, 0.38, 1.6], "150 to 200": [8.9, 0.082, 5.3, 0.29, 2.4], "200 to 250": [6.5, 0.042, 1.9, 0.17, 4.3], "250 to 300": [3.6, 0.03, 0.7, 0.14, 8.1], "300 to 350": [5.3, 0.036, 1.2, 0.12, 16.8], "350 to 400": [8.1, 0.091, 4.4, 0.17, 36.7], "400 to 450": [10.5, 0.087, 5.0, 0.2, 17.0], "450 to 500": [9.1, 0.056, 2.6, 0.14, 10.1], "500 to 550": [3.0, 0.011, 0.1, 0.05, 1.5], "550 to 600": [0.3, 0.001, 0.0, 0.03, 0.4]}}, "dielectric_response": {"method": "Perturbation theory in r²SCAN+rVV10 by our DFT code, on one shifted k-point, with the ions' part from the harmonic modes at Γ. One soft mode can dominate that part in a cell, so these are medians over every cell.", "known_error": "These weren't checked against measurements, and defect levels in a quenched cell's gap can inflate them. In 99 chalcogenide cells the electronic constant was a median 6% above that of a method in VASP, and the static one 9%. In cell 1, the program warned that the k-points may be too few for this response.", "electronic_dielectric_constant": 5.68, "static_dielectric_constant": 7.37, "mean_born_charges_e": {"Se": -1.26, "Si": 1.6}}, "run_times": ["r²SCAN+rVV10 relaxation, perturbation theory with a field and Allen–Feldman sums in our DFT code, 6 runs (100 atoms): 675 to 821 s each on 16 vCPUs (AMD EPYC)."]}